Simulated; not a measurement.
{"formula": "ScVO4", "space_group": "P2/c", "property": "effective masses", "method": {"name": "r²SCAN without spin–orbit coupling or phonons, as the bare bands' conductivity masses, averaged over each edge's carriers at 300 K", "program": "The DFT code and BoltzTraP2 26.3.1"}, "notes": ["A carrier's mass is the harmonic mean over directions.", "The distance to the next band is the least at one k-point, among the states within 0.1 eV of the edge.", "Coordinates of k are in the reciprocal axes of the conventional cell.", "The remaining notes are on the crystal's structure and ground state.", "In our tests on thirteen oxides of pentavalent V, the gap in r²SCAN was from 13% narrower than the measured one to 30% wider, and more often wider."], "caution": "Some of these results are doubtful; see the notes after them.", "values": {"electron_mass_mₑ": 4.1, "electron_masses_by_direction_mₑ": {"at 9° from [10−1]": 3.1, "along b": 3.6, "at 11° from [101]": 7.4}, "electron_density_of_states_mass_mₑ": 6.6, "effective_density_of_conduction_states_at_300_K_per_cm3": 4.3e+20, "conduction_bottom_at": "near k = (0.31, 0.5, 0.24)", "distance_to_the_next_conduction_band_eV": 0.21, "hole_mass_mₑ": 1.7, "hole_masses_by_direction_mₑ": {"at 4° from a": 0.76, "at 4° from the normal to the ab plane": 2.4, "along b": 14}, "hole_density_of_states_mass_mₑ": 2.6, "effective_density_of_valence_states_at_300_K_per_cm3": 1e+20, "valence_top_at": "Γ", "distance_to_the_next_valence_band_eV": 0.11}, "structure": {"cell": {"a": 4.75, "b": 5.249, "c": 4.947, "beta": 96.97}, "sites": [["Sc", "2e", 0, 0.2473, 0.25], ["V", "2f", 0.5, 0.6972, 0.25], ["O", "4g", 0.2512, 0.0971, 0.5981], ["O", "4g", 0.2653, 0.4215, -0.0023]], "relaxed_in": "r²SCAN", "starting_structure": "a calculated one from the Open Quantum Materials Database"}, "ground_state": {"method": "r²SCAN", "program": "dft", "energy_above_hull_meV_per_atom": 57, "magnetic_order": "none"}, "notes_on_the_results": {"notes": ["The remaining notes are on the crystal's structure and ground state.", "The crystal lies 57 meV per atom above another structure of this formula, a measured one (COD 4501809) in space group I4_1/amd."], "on_the_method": {"known_error": "We have no test on bands as narrow as its electrons', whose masses depend strongly on the functional, and whose real carriers often hop as small polarons, while in our tests the holes' masses of nine semiconductors were 13% off HSE06's."}}, "run_times": {"this_property": ["r²SCAN single point with band energies, 2 runs (12 atoms, 90 k-points): 8 s (bands at 1 k-point) and 15 s (bands at 130 k-points) on 4 vCPUs (AMD EPYC).", "r²SCAN single point with band energies, 4 runs (12 atoms, 90 k-points): from 8 s (bands at 292 k-points) to 11 s (bands at 265 k-points) on 16 vCPUs (AMD EPYC), summing to 38 s.", "BoltzTraP2, band interpolation and Boltzmann transport (12 atoms, 6 bands, 647 irreducible k-points): 14 s on 4 vCPUs (AMD EPYC).", "Together these used 13 vCPU-minutes."]}}